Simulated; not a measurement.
{"material": "YPd₃ on Si(110)", "family": "metallic compounds on silicon and germanium", "design": {"semiconductor": "Si", "face": "(110)", "contact": "YPd3"}, "name": "YPd₃ on Si(110)", "semiconductor": "Si", "semiconductor_face": "(110)", "contact": "YPd3", "contact_structure": "relaxed from COD 1522384", "contact_space_group": "Pm-3m", "spin": "none, so any magnetic order is left out", "terminating_element": null, "segregated_element": null, "method": "Periodic cells of alternating semiconductor and contact, each with two interfaces and its own orientation of the contact, which takes the strain. The learned potential PET-MAD chose each cell's endings and arrangement. Our DFT code then relaxed all but the semiconductor's middle in r²SCAN (PAW, 480 eV). A barrier joins r²SCAN's Fermi level to the bulk's HSE06 band edges through the electrostatic potential in that middle, with spin–orbit coupling in the valence edge. It and the interface energy are means of the cell's two interfaces. The interface energy is against the bulk semiconductor and the strained contact, whose strain energy is the learned potential's, at the chemical potentials given, which are in the middle of any range that is left free, and against the pure element for any added atoms. That with no reservoir has each cell at the potentials that favour it least, of those that the two crystals allow. A relaxation has settled once its forces are under 0.12 eV/Å and the next step promises under 0.03 eV, or once they are under 0.35 eV/Å and two steps have gained under 0.03 eV.", "check_against_measurements": {"summary": "This method failed its comparison with measurements on such contacts. Against published barriers of 12 compound contacts on Si and Ge, half of them sputtered nitrides and most with one reading, it was 0.30 eV off (root mean square). The difference between two contacts was 0.36 eV off, which is worse than the 0.26 eV of predicting none, and had the right sign in only 7 of 18 pairs that differ by 0.2 eV or more. Three of the nitrides, including the worst miss, had an amorphous layer at the interface, which the calculation lacks, but it fails without them too. SiGe and interface energies are unchecked. So these values are this method's, and aren't known to be a real contact's.", "properties": {}}, "notes": ["every interface is clean and at 0 K; the search lets the outer 3 to 4 Å of each crystal mix, which for a reactive metal can take up most or all of the contact, as that may be only 11 Å thick", "the search is short and can miss the lowest arrangement, and the barriers have no image lowering or band bending", "the k-mesh is shifted to leave out the zone's centre, so states at a band's very edge aren't sampled; a negative barrier means that the Fermi level lies in the band, and its size is rough", "VASP supplied the band edges' small steps from the k-mesh to the true extrema, and the spin–orbit shift"], "caution": "Some of these results are doubtful; see the notes after them.", "electron_barrier_eV": 0.57, "hole_barrier_eV": 0.55, "hse06_band_gap_eV": 1.12, "interface_energy_J_per_m2": -0.18, "interface_energy_with_no_reservoir_J_per_m2": 0.38, "values_are": "means over the cells", "cells_without_a_result": 0, "barrier_standard_error_eV": 0.08, "barrier_standard_error_is": "from the 0.14 eV by which such a contact's cells usually scatter", "chemical_potentials_against_the_elements_eV": {"Si": 0.0, "Y": -1.81, "Pd": -0.6}, "cells": [{"contact_face": "(100)", "contact_strains_percent": [5.0, -1.0], "area_angstrom2": 104.6, "formula": "Pd67Si126Y20", "electron_barrier_eV": 0.59, "hole_barrier_eV": 0.53, "interface_energy_J_per_m2": -0.02, "depth_of_the_deepest_atom_whose_bonding_differs_from_the_bulks_angstrom": 3.9, "k_mesh": [4, 2, 1], "largest_force_eV_per_angstrom": 0.109, "relaxation_settled": true, "thickest_mixed_layer_angstrom": 3.1, "contact_atoms": 87, "contact_atoms_over_3.6_angstrom_from_the_semiconductors": 37, "structure_from_the_learned_potential": {"lattice_angstrom": [[-7.693, 5.44, 0.0], [-3.846, -10.879, 0.0], [-2.865, -1.737, 37.916]], "species": ["Pd", "Pd", "Pd", "Pd", "Pd", "Pd", "Y", "Y", "Y", "Y", "Y", "Y", "Si", "Si", "Si", "Pd", "Si", "Si", "Si", "Pd", "Pd", "Pd", "Pd", "Pd", "Si", "Pd", "Pd", "Y", "Pd", "Pd", "Si", "Pd", "Si", "Pd", "Y", "Si", "Si", "Si", "Si", "Si", "Si", "Si", "Si", "Si", "Si", "Si", "Si", "Si", "Si", "Si", "Si", "Si", "Si", "Si", "Si", "Si", "Si", "Si", "Si", "Si", "Si", "Si", "Si", "Si", "Si", "Si", "Si", "Si", "Si", "Si", "Si", "Si", "Si", "Si", "Si", "Si", "Si", "Si", "Si", "Si", "Si", "Si", "Si", "Si", "Si", "Si", "Si", "Si", "Si", "Si", "Si", "Si", "Si", "Si", "Si", "Si", "Si", "Si", "Si", "Si", "Si", "Si", "Si", "Si", "Si", "Si", "Si", "Si", "Si", "Si", "Si", "Si", "Si", "Si", "Si", "Si", "Si", "Si", "Si", "Si", "Si", "Si", "Si", "Si", "Si", "Si", "Si", "Si", "Si", "Si", "Si", "Si", "Si", "Si", "Si", "Si", "Si", "Si", "Si", "Si", "Si", "Si", "Si", "Pd", "Si", "Pd", "Pd", "Si", "Pd", "Si", "Pd", "Pd", "Pd", "Pd", "Pd", "Pd", "Pd", "Pd", "Pd", "Si", "Si", "Si", "Si", "Si", "Si", "Y", "Y", "Y", "Y", "Pd", "Y", "Pd", "Pd", "Pd", "Y", "Pd", "Pd", "Pd", "Pd", "Pd", "Pd", "Pd", "Pd", "Pd", "Pd", "Pd", "Pd", "Pd", "Pd", "Y", "Y", "Y", "Y", "Y", "Y", "Pd", "Pd", "Pd", "Pd", "Pd", "Pd", "Pd", "Pd", "Pd", "Pd", "Pd", "Pd", "Pd", "Pd", "Pd", "Pd", "Pd", "Pd"], "cartesian_positions_angstrom": [[-3.335, 1.988, -15.606], [-1.414, -1.741, -15.502], [-5.217, -3.437, -15.346], [-7.196, 0.099, -15.468], [-3.308, -7.134, -15.598], [-9.092, -5.333, -15.416], [-2.397, -4.487, -15.39], [-4.267, -9.865, -15.397], [-6.244, 2.839, -15.35], [-6.151, -6.18, -15.195], [-4.253, -0.681, -15.148], [-8.199, -2.565, -15.086], [-6.277, -8.712, -13.497], [-1.419, -1.097, -13.259], [-3.96, -7.508, -13.371], [-8.031, 1.755, -13.312], [-5.537, -2.856, -13.061], [-6.759, -0.286, -13.152], [-9.796, -5.19, -13.169], [-3.09, -2.772, -13.091], [-8.382, -7.18, -13.163], [-4.719, -5.164, -12.664], [-7.45, -4.48, -12.938], [-4.489, -9.916, -12.361], [-5.78, 1.897, -11.983], [-9.766, -3.119, -11.999], [-4.632, -0.418, -12.129], [-1.946, -5.782, -11.917], [-7.086, 3.992, -11.781], [-7.082, -2.02, -11.407], [-6.69, -6.363, -11.557], [-3.302, 2.065, -11.366], [-1.291, -2.808, -11.334], [-4.606, -7.431, -10.982], [-3.948, -2.6, -10.342], [-3.785, 0.166, -9.7], [-9.604, -4.027, -9.788], [-5.814, 1.344, -9.639], [-7.538, -0.316, -9.678], [-11.439, -5.513, -9.81], [-5.562, -9.456, -9.65], [-7.764, -5.5, -9.606], [-1.778, -4.306, -9.465], [-4.124, -5.45, -9.718], [-6.151, -3.889, -9.58], [-3.81, -1.285, -7.716], [-5.798, 2.731, -7.731], [-7.683, 4.113, -7.777], [-5.716, -8.161, -7.685], [-9.619, -2.725, -7.774], [-7.7, -1.371, -7.611], [-7.68, -6.853, -7.694], [-1.893, -2.731, -7.69], [-3.843, -6.75, -7.726], [-5.764, -2.675, -7.608], [-5.749, -4.099, -5.749], [-5.778, 1.374, -5.796], [-1.936, -4.073, -5.749], [-5.745, -9.515, -5.764], [-9.625, -4.067, -5.809], [-3.832, 0.028, -5.762], [-7.697, -5.446, -5.79], [0.004, -0.014, -5.796], [-3.836, -5.445, -5.766], [-7.703, 0.024, -5.743], [-3.846, -1.36, -3.846], [-7.693, -6.8, -3.846], [-7.693, 4.08, -3.846], [-3.846, -6.8, -3.846], [-7.693, -1.36, -3.846], [-5.77, -8.159, -3.846], [-5.77, -2.72, -3.846], [-9.616, -2.72, -3.846], [-1.923, -2.72, -3.846], [-5.77, 2.72, -3.846], [-5.77, -9.519, -1.923], [-5.77, -4.08, -1.923], [-9.616, -4.08, -1.923], [-1.923, -4.08, -1.923], [-5.77, 1.36, -1.923], [-3.846, -5.44, -1.923], [-3.846, 0.0, -1.923], [-7.693, 0.0, -1.923], [0.0, 0.0, -1.923], [-7.693, -5.44, -1.923], [-3.846, -6.8, 0.0], [-3.846, -1.36, 0.0], [-7.693, -1.36, 0.0], [-7.693, 4.08, 0.0], [-7.693, -6.8, 0.0], [-1.923, -2.72, 0.0], [-5.77, -8.159, 0.0], [-5.77, 2.72, 0.0], [-9.616, -2.72, 0.0], [-5.77, -2.72, 0.0], [-1.923, -4.08, 1.923], [-5.77, -9.519, 1.923], [-5.77, 1.36, 1.923], [-9.616, -4.08, 1.923], [-5.77, -4.08, 1.923], [0.0, 0.0, 1.923], [-3.846, -5.44, 1.923], [-7.693, -5.44, 1.923], [-7.693, 0.0, 1.923], [-3.846, 0.0, 1.923], [-7.693, 4.08, 3.846], [-3.846, -6.8, 3.846], [-7.693, -6.8, 3.846], [-7.693, -1.36, 3.846], [-3.846, -1.36, 3.846], [-9.616, -2.72, 3.846], [-1.923, -2.72, 3.846], [-5.77, -2.72, 3.846], [-5.77, 2.72, 3.846], [-5.77, -8.159, 3.846], [-9.614, -4.069, 5.788], [-1.929, -4.101, 5.74], [-5.783, -4.157, 5.695], [-5.785, 1.385, 5.81], [-5.758, -9.496, 5.812], [-7.69, 0.027, 5.762], [0.01, 0.014, 5.784], [-3.849, 0.052, 5.722], [-7.718, -5.48, 5.8], [-3.844, -5.463, 5.778], [-3.86, -1.428, 7.51], [-5.803, -2.705, 7.487], [-9.616, -2.639, 7.672], [-7.726, 4.044, 7.691], [-7.734, -6.857, 7.758], [-5.74, -8.132, 7.782], [-7.679, -1.353, 7.65], [-3.842, -6.734, 7.774], [-5.797, 2.633, 7.839], [-1.953, -2.769, 7.649], [-3.812, -0.131, 9.43], [-11.434, -5.334, 9.633], [-5.815, -3.886, 9.475], [-9.481, -3.886, 9.627], [-7.662, -5.357, 9.603], [-1.936, 1.2, 9.68], [-3.891, -5.204, 9.594], [-5.754, 1.164, 9.904], [-2.256, -3.553, 9.805], [-7.206, -0.793, 9.897], [-7.216, 3.167, 9.947], [-6.591, -7.533, 10.193], [-8.62, 0.519, 11.213], [-6.124, -2.384, 11.398], [-3.743, -1.27, 11.448], [-8.951, -2.096, 11.472], [-10.531, -4.356, 11.748], [-8.759, -6.552, 11.738], [-4.122, 1.355, 11.813], [-5.954, -5.194, 11.638], [-3.124, -5.374, 11.892], [-1.597, 0.216, 12.26], [-1.882, -2.6, 12.276], [-6.906, 1.769, 12.288], [-8.101, -4.271, 12.278], [-5.834, -8.228, 12.297], [-7.359, 4.192, 12.208], [-5.76, -0.315, 12.59], [-4.334, -3.463, 12.704], [-3.501, -7.592, 12.438], [-5.109, 2.928, 14.409], [-7.024, -2.466, 14.448], [-3.323, -0.757, 14.508], [-9.063, 1.031, 14.488], [-8.116, -5.152, 14.516], [-5.24, -6.067, 14.472], [-10.106, -1.632, 14.522], [-8.062, 3.783, 14.526], [-6.21, -8.867, 14.576], [-11.049, -4.381, 14.57], [-6.178, 0.238, 14.79], [-4.232, -3.433, 15.012], [-4.221, 1.137, 16.557], [-2.211, -2.513, 16.569], [-8.151, -0.741, 16.519], [-6.301, -4.331, 16.561], [-4.301, -7.953, 16.518], [-9.992, -6.164, 16.466], [-1.385, 0.183, 16.522], [-7.146, 2.058, 16.529], [-5.28, -1.552, 16.641], [-3.23, -5.344, 16.601], [-9.08, -3.404, 16.474], [-7.154, -7.033, 16.484], [-3.283, -0.703, 18.557], [-9.038, 1.091, 18.554], [-7.194, -2.53, 18.581], [-5.248, -6.146, 18.556], [-10.955, -4.35, 18.54], [-5.237, 2.945, 18.545], [-6.162, -8.862, 18.552], [-8.073, 3.852, 18.548], [-6.214, 0.226, 18.574], [-4.266, -3.438, 18.514], [-10.026, -1.664, 18.578], [-8.148, -5.234, 18.545], [-4.267, 1.14, 20.508], [-2.33, -2.538, 20.545], [-8.139, -0.722, 20.586], [-6.229, -4.319, 20.591], [-4.22, -8.001, 20.549], [-10.015, -6.113, 20.672], [-1.294, 0.168, 20.57], [-7.161, 2.076, 20.553], [-5.237, -1.633, 20.541], [-3.306, -5.265, 20.53], [-9.061, -3.448, 20.652], [-7.21, -7.009, 20.555]]}, "structure_relaxed_in_r2scan": {"lattice_angstrom": [[-7.693, 5.44, 0.0], [-3.846, -10.879, 0.0], [-2.858, -1.622, 37.874]], "species": ["Pd", "Pd", "Pd", "Pd", "Pd", "Pd", "Y", "Y", "Y", "Y", "Y", "Y", "Si", "Si", "Si", "Pd", "Si", "Si", "Si", "Pd", "Pd", "Pd", "Pd", "Pd", "Si", "Pd", "Pd", "Y", "Pd", "Pd", "Si", "Pd", "Si", "Pd", "Y", "Si", "Si", "Si", "Si", "Si", "Si", "Si", "Si", "Si", "Si", "Si", "Si", "Si", "Si", "Si", "Si", "Si", "Si", "Si", "Si", "Si", "Si", "Si", "Si", "Si", "Si", "Si", "Si", "Si", "Si", "Si", "Si", "Si", "Si", "Si", "Si", "Si", "Si", "Si", "Si", "Si", "Si", "Si", "Si", "Si", "Si", "Si", "Si", "Si", "Si", "Si", "Si", "Si", "Si", "Si", "Si", "Si", "Si", "Si", "Si", "Si", "Si", "Si", "Si", "Si", "Si", "Si", "Si", "Si", "Si", "Si", "Si", "Si", "Si", "Si", "Si", "Si", "Si", "Si", "Si", "Si", "Si", "Si", "Si", "Si", "Si", "Si", "Si", "Si", "Si", "Si", "Si", "Si", "Si", "Si", "Si", "Si", "Si", "Si", "Si", "Si", "Si", "Si", "Si", "Si", "Si", "Si", "Si", "Pd", "Si", "Pd", "Pd", "Si", "Pd", "Si", "Pd", "Pd", "Pd", "Pd", "Pd", "Pd", "Pd", "Pd", "Pd", "Si", "Si", "Si", "Si", "Si", "Si", "Y", "Y", "Y", "Y", "Pd", "Y", "Pd", "Pd", "Pd", "Y", "Pd", "Pd", "Pd", "Pd", "Pd", "Pd", "Pd", "Pd", "Pd", "Pd", "Pd", "Pd", "Pd", "Pd", "Y", "Y", "Y", "Y", "Y", "Y", "Pd", "Pd", "Pd", "Pd", "Pd", "Pd", "Pd", "Pd", "Pd", "Pd", "Pd", "Pd", "Pd", "Pd", "Pd", "Pd", "Pd", "Pd"], "cartesian_positions_angstrom": [[-3.417, 1.861, -15.604], [-1.484, -1.833, -15.35], [-5.335, -3.602, -15.294], [-7.242, -0.0, -15.415], [-3.426, -7.243, -15.596], [-9.173, -5.408, -15.377], [-2.462, -4.568, -15.397], [-4.384, -9.968, -15.356], [-6.292, 2.745, -15.352], [-6.278, -6.371, -15.203], [-4.352, -0.861, -15.277], [-8.26, -2.634, -15.14], [-6.848, -9.53, -13.42], [-1.833, -0.932, -13.137], [-3.742, -7.571, -13.357], [-7.991, 1.631, -13.29], [-5.542, -2.875, -13.056], [-6.62, -0.345, -13.132], [-9.822, -5.133, -13.145], [-3.114, -2.941, -13.125], [-8.522, -7.178, -13.136], [-4.7, -5.297, -12.95], [-7.42, -4.51, -13.094], [-4.521, -9.747, -12.459], [-5.848, 1.963, -11.889], [-9.648, -3.1, -11.93], [-4.374, -0.338, -12.233], [-1.909, -5.78, -11.897], [-7.276, 4.076, -11.872], [-6.983, -2.002, -11.377], [-6.682, -6.338, -11.656], [-3.301, 2.215, -11.308], [-1.331, -2.866, -11.391], [-4.587, -7.358, -11.054], [-3.927, -2.555, -10.331], [-3.762, 0.212, -9.709], [-9.597, -4.099, -9.745], [-5.836, 1.302, -9.603], [-7.554, -0.325, -9.646], [-11.467, -5.526, -9.808], [-5.528, -9.394, -9.656], [-7.714, -5.509, -9.636], [-1.784, -4.291, -9.441], [-4.071, -5.448, -9.679], [-6.103, -3.896, -9.574], [-3.81, -1.252, -7.718], [-5.8, 2.728, -7.737], [-7.692, 4.105, -7.777], [-5.693, -8.153, -7.675], [-9.626, -2.755, -7.759], [-7.714, -1.398, -7.596], [-7.664, -6.86, -7.717], [-1.907, -2.718, -7.669], [-3.821, -6.743, -7.695], [-5.752, -2.669, -7.606], [-5.743, -4.096, -5.749], [-5.778, 1.377, -5.798], [-1.929, -4.071, -5.743], [-5.737, -9.512, -5.764], [-9.621, -4.084, -5.8], [-3.829, 0.04, -5.756], [-7.688, -5.454, -5.804], [0.004, -0.017, -5.797], [-3.823, -5.438, -5.75], [-7.701, 0.02, -5.743], [-3.846, -1.36, -3.846], [-7.693, -6.8, -3.846], [-7.693, 4.08, -3.846], [-3.846, -6.8, -3.846], [-7.693, -1.36, -3.846], [-5.77, -8.159, -3.846], [-5.77, -2.72, -3.846], [-9.616, -2.72, -3.846], [-1.923, -2.72, -3.846], [-5.77, 2.72, -3.846], [-5.77, -9.519, -1.923], [-5.77, -4.08, -1.923], [-9.616, -4.08, -1.923], [-1.923, -4.08, -1.923], [-5.77, 1.36, -1.923], [-3.846, -5.44, -1.923], [-3.846, 0.0, -1.923], [-7.693, 0.0, -1.923], [0.0, 0.0, -1.923], [-7.693, -5.44, -1.923], [-3.846, -6.8, 0.0], [-3.846, -1.36, 0.0], [-7.693, -1.36, 0.0], [-7.693, 4.08, 0.0], [-7.693, -6.8, 0.0], [-1.923, -2.72, 0.0], [-5.77, -8.159, 0.0], [-5.77, 2.72, 0.0], [-9.616, -2.72, 0.0], [-5.77, -2.72, 0.0], [-1.923, -4.08, 1.923], [-5.77, -9.519, 1.923], [-5.77, 1.36, 1.923], [-9.616, -4.08, 1.923], [-5.77, -4.08, 1.923], [0.0, 0.0, 1.923], [-3.846, -5.44, 1.923], [-7.693, -5.44, 1.923], [-7.693, 0.0, 1.923], [-3.846, 0.0, 1.923], [-7.693, 4.08, 3.846], [-3.846, -6.8, 3.846], [-7.693, -6.8, 3.846], [-7.693, -1.36, 3.846], [-3.846, -1.36, 3.846], [-9.616, -2.72, 3.846], [-1.923, -2.72, 3.846], [-5.77, -2.72, 3.846], [-5.77, 2.72, 3.846], [-5.77, -8.159, 3.846], [-9.596, -4.063, 5.817], [-1.904, -4.062, 5.767], [-5.738, -4.15, 5.696], [-5.739, 1.355, 5.782], [-5.718, -9.484, 5.813], [-7.68, 0.043, 5.731], [0.029, -0.0, 5.796], [-3.788, 0.026, 5.743], [-7.682, -5.452, 5.788], [-3.798, -5.456, 5.771], [-3.772, -1.466, 7.533], [-5.755, -2.679, 7.476], [-9.58, -2.636, 7.724], [-7.705, 3.985, 7.68], [-7.655, -6.815, 7.738], [-5.674, -8.098, 7.777], [-7.654, -1.344, 7.594], [-3.781, -6.68, 7.797], [-5.702, 2.68, 7.75], [-1.907, -2.888, 7.805], [-3.673, -0.135, 9.432], [-11.311, -5.325, 9.491], [-5.668, -3.817, 9.479], [-9.385, -3.917, 9.686], [-7.514, -5.314, 9.583], [-1.814, 1.229, 9.626], [-3.637, -5.012, 9.511], [-5.582, 1.242, 9.693], [-1.473, -4.171, 9.761], [-7.115, -0.538, 9.707], [-7.021, 3.172, 9.983], [-6.65, -7.542, 10.257], [-8.319, -0.069, 11.699], [-6.166, -2.272, 11.343], [-3.886, -1.226, 11.465], [-9.015, -2.333, 11.707], [-10.718, -4.427, 11.691], [-8.858, -6.61, 11.779], [-4.285, 1.431, 11.778], [-5.939, -5.15, 11.579], [-3.038, -5.411, 11.853], [-1.776, 0.123, 12.305], [-2.076, -2.669, 12.126], [-7.093, 1.823, 12.445], [-8.124, -4.459, 12.362], [-5.873, -8.382, 12.3], [-7.505, 4.162, 12.162], [-5.829, -0.216, 12.651], [-4.364, -3.512, 12.629], [-3.65, -7.579, 12.369], [-5.207, 2.922, 14.431], [-7.163, -2.438, 14.414], [-3.43, -0.758, 14.515], [-9.213, 1.11, 14.511], [-8.224, -5.188, 14.586], [-5.362, -6.066, 14.422], [-10.184, -1.605, 14.434], [-8.186, 3.788, 14.461], [-6.291, -8.881, 14.579], [-11.11, -4.368, 14.545], [-6.269, 0.255, 14.85], [-4.368, -3.42, 14.942], [-4.296, 1.141, 16.564], [-2.337, -2.505, 16.556], [-8.264, -0.72, 16.496], [-6.378, -4.334, 16.535], [-4.353, -7.949, 16.48], [-10.119, -6.159, 16.472], [-1.452, 0.179, 16.496], [-7.275, 2.089, 16.533], [-5.353, -1.564, 16.616], [-3.334, -5.33, 16.544], [-9.178, -3.375, 16.462], [-7.223, -7.045, 16.486], [-3.354, -0.693, 18.546], [-9.144, 1.107, 18.543], [-7.261, -2.516, 18.54], [-5.315, -6.145, 18.528], [-11.045, -4.333, 18.522], [-5.328, 2.963, 18.525], [-6.229, -8.853, 18.532], [-8.182, 3.866, 18.557], [-6.285, 0.236, 18.557], [-4.34, -3.438, 18.489], [-10.111, -1.637, 18.566], [-8.221, -5.22, 18.519], [-4.343, 1.141, 20.485], [-2.425, -2.523, 20.561], [-8.221, -0.71, 20.534], [-6.283, -4.333, 20.552], [-4.294, -7.976, 20.534], [-10.091, -6.12, 20.634], [-1.388, 0.185, 20.565], [-7.254, 2.083, 20.536], [-5.281, -1.649, 20.508], [-3.392, -5.229, 20.545], [-9.142, -3.453, 20.607], [-7.305, -6.996, 20.532]]}}, {"contact_face": "(100)", "contact_strains_percent": [-0.4, -6.1], "area_angstrom2": 62.8, "formula": "Pd43Si76Y12", "electron_barrier_eV": 0.57, "hole_barrier_eV": 0.55, "interface_energy_J_per_m2": -0.14, "rough_electron_barriers_at_the_semiconductors_upper_and_lower_faces_from_the_field_in_its_middle_eV": [0.44, 0.7], "depth_of_the_deepest_atom_whose_bonding_differs_from_the_bulks_angstrom": 3.9, "k_mesh": [6, 2, 1], "largest_force_eV_per_angstrom": 0.083, "relaxation_settled": true, "thickest_mixed_layer_angstrom": 3.6, "contact_atoms": 55, "contact_atoms_over_3.6_angstrom_from_the_semiconductors": 24, "structure_from_the_learned_potential": {"lattice_angstrom": [[0.0, 5.44, 0.0], [-11.539, 0.0, 0.0], [4.213, -1.314, 38.426]], "species": ["Pd", "Pd", "Pd", "Pd", "Y", "Y", "Y", "Y", "Si", "Si", "Si", "Si", "Pd", "Pd", "Pd", "Pd", "Pd", "Pd", "Si", "Si", "Si", "Si", "Si", "Si", "Si", "Si", "Si", "Si", "Si", "Si", "Si", "Si", "Si", "Si", "Si", "Si", "Si", "Si", "Si", "Si", "Si", "Si", "Si", "Si", "Si", "Si", "Si", "Si", "Si", "Si", "Si", "Si", "Si", "Si", "Si", "Si", "Si", "Si", "Si", "Si", "Si", "Si", "Si", "Si", "Si", "Si", "Si", "Si", "Si", "Si", "Si", "Si", "Si", "Si", "Si", "Si", "Si", "Si", "Si", "Si", "Pd", "Si", "Si", "Si", "Si", "Si", "Si", "Pd", "Pd", "Pd", "Pd", "Pd", "Pd", "Pd", "Pd", "Si", "Si", "Si", "Si", "Y", "Y", "Y", "Y", "Pd", "Pd", "Pd", "Pd", "Pd", "Pd", "Pd", "Pd", "Pd", "Pd", "Pd", "Pd", "Y", "Y", "Y", "Y", "Pd", "Pd", "Pd", "Pd", "Pd", "Pd", "Pd", "Pd", "Pd", "Pd", "Pd", "Pd"], "cartesian_positions_angstrom": [[-5.19, 0.739, -15.291], [-11.031, 0.784, -15.318], [-2.471, 3.511, -15.099], [-8.252, 3.47, -15.111], [-8.069, 0.73, -15.034], [-11.139, 3.478, -14.856], [-5.363, 3.449, -14.667], [-2.357, 0.78, -14.485], [-10.378, 0.711, -13.089], [-5.408, 0.811, -12.979], [-8.886, 4.155, -12.827], [-1.992, 3.491, -12.7], [-7.768, 1.934, -12.458], [-4.042, 4.471, -11.944], [-0.692, 1.641, -11.826], [-11.354, 4.32, -11.883], [-6.881, 4.707, -11.823], [-3.444, 1.764, -11.701], [-5.665, 2.736, -11.397], [-9.967, 2.458, -11.428], [-1.927, 1.287, -9.692], [-3.869, 5.401, -9.704], [0.02, 5.375, -9.711], [-7.647, -0.009, -9.659], [-5.753, 1.374, -9.472], [-9.593, 1.286, -9.453], [-1.925, 2.694, -7.769], [-3.824, 4.077, -7.734], [-7.679, 4.094, -7.707], [-0.016, 4.062, -7.734], [-9.607, 2.746, -7.639], [-5.755, 2.759, -7.61], [-1.917, 1.374, -5.798], [-9.62, 1.355, -5.752], [-5.757, 1.351, -5.747], [-0.009, -0.01, -5.793], [-7.692, 0.007, -5.77], [-3.827, -0.004, -5.789], [0.0, 4.08, -3.846], [-7.693, 4.08, -3.846], [-3.846, 4.08, -3.846], [-9.616, 2.72, -3.846], [-5.77, 2.72, -3.846], [-1.923, 2.72, -3.846], [-9.616, 1.36, -1.923], [-5.77, 1.36, -1.923], [-1.923, 1.36, -1.923], [-7.693, 0.0, -1.923], [-3.846, 0.0, -1.923], [0.0, 0.0, -1.923], [-7.693, 4.08, 0.0], [-3.846, 4.08, 0.0], [0.0, 4.08, 0.0], [-5.77, 2.72, 0.0], [-1.923, 2.72, 0.0], [-9.616, 2.72, 0.0], [-5.77, 1.36, 1.923], [-1.923, 1.36, 1.923], [-9.616, 1.36, 1.923], [-3.846, 0.0, 1.923], [0.0, 0.0, 1.923], [-7.693, 0.0, 1.923], [-3.846, 4.08, 3.846], [0.0, 4.08, 3.846], [-7.693, 4.08, 3.846], [-1.923, 2.72, 3.846], [-9.616, 2.72, 3.846], [-5.77, 2.72, 3.846], [-1.938, 1.364, 5.774], [-9.611, 1.376, 5.788], [-5.772, 1.303, 5.721], [-0.004, 0.047, 5.726], [-7.709, -0.01, 5.794], [-3.841, -0.013, 5.784], [-11.56, 4.123, 7.611], [-5.767, 2.661, 7.604], [-1.931, 2.717, 7.7], [-7.674, 4.057, 7.723], [-9.644, 2.751, 7.708], [-3.871, 4.088, 7.759], [-3.828, 1.988, 9.427], [-1.248, 1.85, 9.83], [-11.509, 5.274, 9.636], [-6.251, 1.649, 9.659], [-7.124, 4.888, 9.878], [-9.987, 1.724, 9.815], [-3.987, 4.898, 10.001], [-2.586, 3.482, 11.499], [0.174, 3.279, 11.168], [-8.071, 1.319, 11.243], [-8.658, 4.023, 11.647], [-2.446, 0.741, 11.61], [-5.656, 3.446, 11.265], [0.724, 0.498, 11.938], [-5.255, 0.703, 11.723], [-1.059, 4.711, 12.907], [-9.682, 2.296, 12.929], [-3.96, 2.234, 12.921], [-6.906, 4.932, 12.88], [-6.816, 2.183, 14.444], [-9.724, 4.923, 14.627], [-1.046, 2.046, 14.443], [-3.95, 4.926, 14.49], [-1.081, 4.79, 15.215], [-3.941, 2.205, 15.216], [-9.705, 2.199, 15.237], [-6.838, 4.899, 15.192], [-5.407, 3.54, 17.048], [-2.5, 0.792, 17.024], [-11.165, 3.511, 17.083], [-8.264, 0.821, 17.059], [-8.256, 3.541, 17.073], [-5.395, 0.82, 17.037], [-2.506, 3.51, 17.087], [-11.18, 0.795, 17.035], [-6.847, 2.17, 19.178], [-3.949, 4.882, 19.149], [-1.05, 2.148, 19.176], [-9.727, 4.889, 19.164], [-6.85, 4.895, 19.213], [-3.943, 2.159, 19.164], [-1.067, 4.878, 19.209], [-9.717, 2.166, 19.182], [-5.382, 3.508, 21.262], [-2.494, 0.817, 21.311], [-11.129, 3.513, 21.307], [-8.349, 0.822, 21.341], [-8.333, 3.538, 21.34], [-5.372, 0.823, 21.254], [-2.489, 3.487, 21.297], [-11.13, 0.818, 21.329]]}, "structure_relaxed_in_r2scan": {"lattice_angstrom": [[0.0, 5.44, 0.0], [-11.539, 0.0, 0.0], [4.191, -1.317, 38.377]], "species": ["Pd", "Pd", "Pd", "Pd", "Y", "Y", "Y", "Y", "Si", "Si", "Si", "Si", "Pd", "Pd", "Pd", "Pd", "Pd", "Pd", "Si", "Si", "Si", "Si", "Si", "Si", "Si", "Si", "Si", "Si", "Si", "Si", "Si", "Si", "Si", "Si", "Si", "Si", "Si", "Si", "Si", "Si", "Si", "Si", "Si", "Si", "Si", "Si", "Si", "Si", "Si", "Si", "Si", "Si", "Si", "Si", "Si", "Si", "Si", "Si", "Si", "Si", "Si", "Si", "Si", "Si", "Si", "Si", "Si", "Si", "Si", "Si", "Si", "Si", "Si", "Si", "Si", "Si", "Si", "Si", "Si", "Si", "Pd", "Si", "Si", "Si", "Si", "Si", "Si", "Pd", "Pd", "Pd", "Pd", "Pd", "Pd", "Pd", "Pd", "Si", "Si", "Si", "Si", "Y", "Y", "Y", "Y", "Pd", "Pd", "Pd", "Pd", "Pd", "Pd", "Pd", "Pd", "Pd", "Pd", "Pd", "Pd", "Y", "Y", "Y", "Y", "Pd", "Pd", "Pd", "Pd", "Pd", "Pd", "Pd", "Pd", "Pd", "Pd", "Pd", "Pd"], "cartesian_positions_angstrom": [[-5.195, 0.749, -15.264], [-11.021, 0.789, -15.302], [-2.414, 3.493, -15.061], [-8.211, 3.482, -15.019], [-8.061, 0.743, -15.011], [-11.122, 3.49, -14.898], [-5.29, 3.455, -14.691], [-2.36, 0.765, -14.482], [-10.431, 0.716, -13.089], [-5.395, 0.798, -12.968], [-8.971, 4.14, -12.794], [-2.056, 3.489, -12.665], [-7.832, 1.914, -12.415], [-4.091, 4.457, -11.901], [-0.712, 1.631, -11.79], [-11.4, 4.314, -11.868], [-6.94, 4.691, -11.898], [-3.468, 1.728, -11.66], [-5.696, 2.726, -11.408], [-10.002, 2.463, -11.392], [-1.925, 1.29, -9.627], [-3.849, 5.412, -9.674], [0.006, 5.379, -9.679], [-7.621, -0.011, -9.693], [-5.739, 1.385, -9.468], [-9.581, 1.262, -9.452], [-1.917, 2.711, -7.751], [-3.823, 4.075, -7.72], [-7.676, 4.096, -7.731], [-0.005, 4.06, -7.724], [-9.596, 2.736, -7.644], [-5.752, 2.76, -7.604], [-1.914, 1.368, -5.794], [-9.613, 1.354, -5.753], [-5.759, 1.347, -5.743], [-0.001, -0.007, -5.792], [-7.689, 0.002, -5.782], [-3.826, 0.003, -5.786], [0.0, 4.08, -3.846], [-7.693, 4.08, -3.846], [-3.846, 4.08, -3.846], [-9.616, 2.72, -3.846], [-5.77, 2.72, -3.846], [-1.923, 2.72, -3.846], [-9.616, 1.36, -1.923], [-5.77, 1.36, -1.923], [-1.923, 1.36, -1.923], [-7.693, 0.0, -1.923], [-3.846, 0.0, -1.923], [0.0, 0.0, -1.923], [-7.693, 4.08, 0.0], [-3.846, 4.08, 0.0], [0.0, 4.08, 0.0], [-5.77, 2.72, 0.0], [-1.923, 2.72, 0.0], [-9.616, 2.72, 0.0], [-5.77, 1.36, 1.923], [-1.923, 1.36, 1.923], [-9.616, 1.36, 1.923], [-3.846, 0.0, 1.923], [0.0, 0.0, 1.923], [-7.693, 0.0, 1.923], [-3.846, 4.08, 3.846], [0.0, 4.08, 3.846], [-7.693, 4.08, 3.846], [-1.923, 2.72, 3.846], [-9.616, 2.72, 3.846], [-5.77, 2.72, 3.846], [-1.931, 1.361, 5.776], [-9.604, 1.378, 5.792], [-5.769, 1.311, 5.727], [0.003, 0.036, 5.732], [-7.705, -0.011, 5.797], [-3.838, -0.016, 5.783], [-11.541, 4.114, 7.621], [-5.76, 2.668, 7.606], [-1.918, 2.719, 7.692], [-7.664, 4.07, 7.734], [-9.625, 2.736, 7.723], [-3.854, 4.109, 7.764], [-3.808, 1.968, 9.371], [-1.233, 1.842, 9.821], [-11.506, 5.284, 9.634], [-6.232, 1.65, 9.679], [-7.139, 4.902, 9.904], [-9.989, 1.75, 9.839], [-3.996, 4.926, 10.003], [-2.632, 3.5, 11.498], [0.154, 3.276, 11.19], [-8.064, 1.34, 11.282], [-8.67, 4.018, 11.636], [-2.45, 0.772, 11.606], [-5.64, 3.457, 11.276], [0.731, 0.497, 11.933], [-5.243, 0.715, 11.727], [-1.068, 4.726, 12.901], [-9.686, 2.298, 12.939], [-3.961, 2.233, 12.959], [-6.932, 4.958, 12.885], [-6.828, 2.196, 14.471], [-9.728, 4.922, 14.633], [-1.052, 2.067, 14.437], [-3.959, 4.918, 14.524], [-1.081, 4.804, 15.198], [-3.947, 2.2, 15.227], [-9.712, 2.203, 15.232], [-6.848, 4.909, 15.185], [-5.416, 3.547, 17.028], [-2.496, 0.796, 17.006], [-11.181, 3.511, 17.063], [-8.27, 0.825, 17.045], [-8.266, 3.545, 17.06], [-5.402, 0.822, 17.021], [-2.504, 3.514, 17.068], [-11.187, 0.796, 17.019], [-6.847, 2.18, 19.17], [-3.949, 4.892, 19.13], [-1.048, 2.155, 19.18], [-9.739, 4.891, 19.162], [-6.844, 4.904, 19.194], [-3.943, 2.168, 19.156], [-1.075, 4.883, 19.197], [-9.719, 2.168, 19.152], [-5.374, 3.515, 21.253], [-2.51, 0.826, 21.306], [-11.132, 3.509, 21.316], [-8.345, 0.824, 21.31], [-8.341, 3.544, 21.321], [-5.363, 0.832, 21.259], [-2.503, 3.491, 21.291], [-11.13, 0.813, 21.328]]}}, {"contact_face": "(110)", "contact_strains_percent": [-6.1, -6.1], "area_angstrom2": 41.8, "formula": "Pd31Si54Y8", "electron_barrier_eV": 0.56, "hole_barrier_eV": 0.56, "interface_energy_J_per_m2": -0.38, "rough_electron_barriers_at_the_semiconductors_upper_and_lower_faces_from_the_field_in_its_middle_eV": [0.66, 0.46], "depth_of_the_deepest_atom_whose_bonding_differs_from_the_bulks_angstrom": 3.9, "k_mesh": [4, 4, 1], "largest_force_eV_per_angstrom": 0.096, "relaxation_settled": true, "thickest_mixed_layer_angstrom": 5.8, "contact_atoms": 39, "contact_atoms_over_3.6_angstrom_from_the_semiconductors": 15, "structure_from_the_learned_potential": {"lattice_angstrom": [[3.846, 5.44, 0.0], [-3.846, 5.44, 0.0], [2.269, 0.39, 40.538]], "species": ["Pd", "Y", "Si", "Pd", "Y", "Si", "Pd", "Si", "Pd", "Pd", "Pd", "Pd", "Si", "Si", "Si", "Pd", "Si", "Pd", "Si", "Si", "Si", "Si", "Si", "Si", "Si", "Si", "Si", "Si", "Si", "Si", "Si", "Si", "Si", "Si", "Si", "Si", "Si", "Si", "Si", "Si", "Si", "Si", "Si", "Si", "Si", "Si", "Si", "Si", "Si", "Si", "Si", "Si", "Si", "Si", "Si", "Si", "Si", "Si", "Si", "Si", "Si", "Si", "Pd", "Pd", "Pd", "Si", "Pd", "Si", "Y", "Pd", "Si", "Y", "Pd", "Pd", "Pd", "Pd", "Pd", "Y", "Y", "Pd", "Pd", "Pd", "Pd", "Pd", "Pd", "Y", "Y", "Pd", "Pd", "Pd", "Pd", "Pd", "Pd"], "cartesian_positions_angstrom": [[-1.406, 6.957, -15.096], [-1.474, 4.188, -14.957], [0.0, 1.516, -14.823], [1.394, 6.946, -14.42], [2.395, 4.248, -14.432], [-0.494, 6.965, -12.896], [-2.806, 6.039, -12.684], [-0.472, 2.48, -12.628], [1.02, 8.658, -12.198], [-0.366, 4.73, -12.005], [2.075, 6.083, -11.803], [1.958, 3.148, -11.543], [-0.072, 10.199, -10.806], [-1.58, 6.414, -10.473], [0.365, 5.194, -9.771], [0.041, 8.033, -9.512], [2.124, 6.664, -9.447], [-3.325, 6.1, -8.901], [-1.948, 8.032, -7.816], [0.049, 4.051, -7.74], [-1.931, 2.788, -7.669], [-0.071, 9.56, -7.642], [-1.888, 6.798, -5.798], [1.909, 6.816, -5.772], [-3.852, 5.48, -5.742], [0.019, 5.42, -5.799], [0.0, 9.519, -3.846], [0.0, 4.08, -3.846], [1.923, 2.72, -3.846], [-1.923, 2.72, -3.846], [-1.923, 6.8, -1.923], [1.923, 6.8, -1.923], [-3.846, 5.44, -1.923], [0.0, 5.44, -1.923], [0.0, 9.519, 0.0], [0.0, 4.08, 0.0], [-1.923, 8.159, 0.0], [-1.923, 2.72, 0.0], [-1.923, 6.8, 1.923], [1.923, 6.8, 1.923], [-3.846, 5.44, 1.923], [0.0, 5.44, 1.923], [0.0, 9.519, 3.846], [0.0, 4.08, 3.846], [-1.923, 8.159, 3.846], [-1.923, 2.72, 3.846], [-1.924, 6.794, 5.764], [1.918, 6.799, 5.773], [-3.851, 5.442, 5.768], [-0.003, 5.432, 5.783], [-0.009, 9.509, 7.683], [1.918, 2.712, 7.683], [-1.932, 2.717, 7.698], [-0.004, 4.074, 7.719], [-0.013, 0.034, 9.574], [1.894, 6.791, 9.624], [-1.913, 6.806, 9.616], [-0.014, 5.415, 9.664], [0.048, 9.678, 11.575], [1.89, 2.641, 11.59], [1.928, 8.118, 11.57], [0.023, 4.047, 11.616], [-2.307, 6.087, 12.943], [-0.107, 7.742, 13.15], [2.42, 6.361, 13.254], [0.2, 5.386, 13.575], [-1.5, 3.621, 13.953], [-0.03, 10.013, 14.031], [0.919, 1.936, 15.507], [1.86, 4.664, 15.413], [-0.532, 4.575, 15.94], [0.931, 7.293, 16.042], [-2.992, 4.643, 16.213], [-1.144, 8.699, 17.606], [-1.147, 6.082, 17.674], [2.89, 6.04, 17.682], [-1.005, 3.201, 17.782], [0.878, 4.676, 19.18], [-3.011, 4.618, 19.31], [0.817, 7.364, 19.202], [0.884, 1.926, 19.299], [2.768, 6.008, 20.803], [-1.065, 6.0, 20.818], [-1.107, 8.722, 20.834], [-1.038, 3.288, 20.796], [0.824, 1.944, 22.456], [0.866, 7.346, 22.302], [0.852, 4.637, 22.409], [-3.0, 4.65, 22.332], [-0.983, 8.792, 23.914], [-1.191, 3.318, 23.95], [-1.134, 5.931, 23.884], [2.809, 5.961, 23.949]]}, "structure_relaxed_in_r2scan": {"lattice_angstrom": [[3.846, 5.44, 0.0], [-3.846, 5.44, 0.0], [2.332, 0.594, 40.458]], "species": ["Pd", "Y", "Si", "Pd", "Y", "Si", "Pd", "Si", "Pd", "Pd", "Pd", "Pd", "Si", "Si", "Si", "Pd", "Si", "Pd", "Si", "Si", "Si", "Si", "Si", "Si", "Si", "Si", "Si", "Si", "Si", "Si", "Si", "Si", "Si", "Si", "Si", "Si", "Si", "Si", "Si", "Si", "Si", "Si", "Si", "Si", "Si", "Si", "Si", "Si", "Si", "Si", "Si", "Si", "Si", "Si", "Si", "Si", "Si", "Si", "Si", "Si", "Si", "Si", "Pd", "Pd", "Pd", "Si", "Pd", "Si", "Y", "Pd", "Si", "Y", "Pd", "Pd", "Pd", "Pd", "Pd", "Y", "Y", "Pd", "Pd", "Pd", "Pd", "Pd", "Pd", "Y", "Y", "Pd", "Pd", "Pd", "Pd", "Pd", "Pd"], "cartesian_positions_angstrom": [[-1.433, 6.799, -15.006], [-1.497, 4.018, -14.871], [-0.011, 1.39, -14.768], [1.367, 6.818, -14.327], [2.352, 4.103, -14.47], [-0.47, 6.668, -12.831], [-2.861, 5.779, -12.687], [-0.468, 2.306, -12.614], [1.067, 8.338, -11.873], [-0.469, 4.512, -11.754], [2.08, 5.7, -11.83], [1.94, 2.875, -11.665], [-0.062, 10.035, -10.682], [-1.696, 6.231, -10.473], [0.411, 5.387, -9.682], [-0.251, 7.921, -9.373], [2.036, 7.102, -9.818], [-3.482, 6.29, -8.96], [-1.964, 8.127, -7.675], [0.089, 4.154, -7.712], [-1.861, 2.837, -7.721], [0.015, 9.664, -7.742], [-1.892, 6.801, -5.755], [1.942, 6.859, -5.805], [-3.841, 5.481, -5.736], [0.041, 5.471, -5.772], [0.0, 9.519, -3.846], [0.0, 4.08, -3.846], [1.923, 2.72, -3.846], [-1.923, 2.72, -3.846], [-1.923, 6.8, -1.923], [1.923, 6.8, -1.923], [-3.846, 5.44, -1.923], [0.0, 5.44, -1.923], [0.0, 9.519, 0.0], [0.0, 4.08, 0.0], [-1.923, 8.159, 0.0], [-1.923, 2.72, 0.0], [-1.923, 6.8, 1.923], [1.923, 6.8, 1.923], [-3.846, 5.44, 1.923], [0.0, 5.44, 1.923], [0.0, 9.519, 3.846], [0.0, 4.08, 3.846], [-1.923, 8.159, 3.846], [-1.923, 2.72, 3.846], [-1.935, 6.787, 5.767], [1.912, 6.791, 5.768], [-3.86, 5.426, 5.769], [-0.01, 5.421, 5.789], [-0.024, 9.485, 7.681], [1.901, 2.686, 7.697], [-1.942, 2.698, 7.697], [-0.015, 4.059, 7.726], [-0.037, -0.01, 9.564], [1.889, 6.762, 9.603], [-1.952, 6.761, 9.616], [-0.031, 5.406, 9.661], [-0.04, 9.488, 11.458], [1.859, 2.581, 11.6], [1.898, 8.115, 11.52], [0.006, 4.005, 11.597], [-2.343, 6.19, 13.142], [-0.092, 7.71, 13.206], [2.416, 6.447, 13.239], [0.234, 5.368, 13.546], [-1.51, 3.678, 13.917], [-0.118, 10.017, 13.892], [0.949, 2.036, 15.532], [1.83, 4.732, 15.383], [-0.572, 4.664, 15.898], [0.956, 7.354, 15.976], [-2.997, 4.734, 16.074], [-1.073, 8.76, 17.531], [-1.102, 6.122, 17.668], [2.918, 6.087, 17.611], [-1.003, 3.272, 17.738], [0.93, 4.708, 19.162], [-3.003, 4.662, 19.277], [0.855, 7.395, 19.16], [0.917, 1.986, 19.231], [2.8, 6.047, 20.775], [-1.043, 6.043, 20.766], [-1.087, 8.764, 20.843], [-1.009, 3.335, 20.741], [0.831, 1.973, 22.402], [0.898, 7.379, 22.256], [0.848, 4.672, 22.415], [-2.953, 4.691, 22.326], [-0.968, 8.822, 23.857], [-1.162, 3.346, 23.962], [-1.11, 5.984, 23.888], [2.832, 6.009, 23.971]]}}], "notes_on_the_results": {"notes": ["in all of its cells the two crystals have mixed, so the interface isn't abrupt: the barrier there is that of the mixed layer found, and not of the contact's own crystal and face, and the interface energy includes the heat of that reaction, as far as this thin cell and short search let it go", "the search could add or remove atoms at the chemical potentials given, as if from a reservoir, and the interface energy includes what that gained; had the two crystals been their only source, with pure elements left over, the same cells would give 0.38 J/m², or less if those elements reacted in turn"]}, "run_times": ["structure search with the learned potential PET-MAD, 4 runs (93 to 213 atoms): 545 to 988 s each on 16 vCPUs (AMD EPYC).", "r²SCAN relaxation in our DFT code, 3 runs (93 to 213 atoms): 101 to 598 s each on 16 vCPUs (AMD EPYC).", "r²SCAN single point in our DFT code (213 atoms): 1,665 s on 16 vCPUs (AMD EPYC).", "r²SCAN single point in our DFT code, 2 runs (93 to 131 atoms): 159 to 220 s each on 16 vCPUs (AMD EPYC, Intel Xeon)."]}